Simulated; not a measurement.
{"formula": "Ti3MoSn2", "space_group": "Cmmm", "property": "Mössbauer parameters", "of": {"nucleus": "119Sn"}, "method": {"name": "r²SCAN", "program": "dft", "known_error": "In our tests its isomer shifts missed 27 measured ones by 0.12 mm/s on average, and its splittings were typically a quarter off, and too large for tin(II)."}, "notes": ["The parameters are for atoms at rest. Velocities are for the γ ray of 23.87 keV. The splitting has the sign of eQVzz, for the excited level's tabulated quadrupole moment Q of −132 mb (Stone, IAEA, INDC(NDS)-0833, 2021).", "The hyperfine field rests on the calculated magnetic order, leaves out its orbital and dipolar parts, and isn't given as a value. At Sb in Pd₂MnSb it was 15% too large (Phys. Rev. C 13, OSTI 7362589).", "The isomer shift is against CaSnO₃ or SnO₂, from the density at the nucleus by a straight line that is fitted to the measured shifts of 27 sites. How well it ranks similar crystals hasn't been tested.", "Spin–orbit coupling is left out, which can move the gradients at and beside Sn. In our tests it moved some heavy elements' by next to nothing, and Bi's in Bi₂Se₃ by over half.", "The gradients are those of the magnetic state, whose order, uneven filling of the orbitals or slight distortion can give a site a gradient or an asymmetry that the structure's symmetry forbids."], "caution": "The crystal's structure or ground state is in some doubt; see the notes after the results.", "structure": {"cell": {"a": 4.382, "b": 13.074, "c": 3.718}, "sites": [["Ti", "2a", 0, 0, 0], ["Ti", "4i", 0, 0.3338, 0], ["Mo", "2c", 0.5, 0, 0.5], ["Sn", "4j", 0, 0.1571, 0.5]], "relaxed_in": "r²SCAN", "starting_structure": "a calculated one from the Alexandria database"}, "values": {"sites": {"Sn": {"isomer_shift_mm_per_s": 1.61, "quadrupole_splitting_mm_per_s": 0.42, "Vzz_1e21_V_per_m2": -4.78, "asymmetry": 0.62, "Vzz_axis": "along c", "contact_hyperfine_field_T": null}}}, "ground_state": {"method": "r²SCAN", "program": "dft", "energy_above_hull_meV_per_atom": 62, "magnetic_order": "antiferromagnetic"}, "notes_on_the_results": {"notes": ["At Sn the calculation gives a contact hyperfine field of size 8.9 T.", "By Löwdin's projections, Sn's valence shell holds 1.34 s and 3.17 p electrons, of which the p orbital along the axis of Vzz holds 1.09 electrons, and the two across it 1.04 each on average. These counts move charge from anions to cations, so they compare only between sites with like neighbours, and to about 0.03 electron. In our tests an imbalance of under 0.2 electron followed the gradient poorly. In a few test crystals an s electron was worth about +3.6 mm/s of shift, and a p electron −0.4.", "The remaining notes are on the crystal's structure and ground state.", "DFT often gives a metal weak moments that the real one lacks, so this one's may not be real."]}, "run_times": {"this_property": ["r²SCAN single point with electric field gradients, 2 runs (12 atoms, spin-polarised): 22 s (420 k-points) and 46 s (864 k-points) on 16 vCPUs (AMD EPYC).", "r²SCAN single point (12 atoms, 432 k-points, spin-polarised): 35 s on 16 vCPUs (AMD EPYC).", "Together these used 27 vCPU-minutes."]}}